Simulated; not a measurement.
{"formula": "Sc4IrAg3", "space_group": "R-3m", "property": "Mössbauer parameters", "of": {"nucleus": "193Ir"}, "method": {"name": "r²SCAN", "program": "dft", "known_error": "These runs use's own PAW data, which differ from the ground state's."}, "notes": ["Spin–orbit coupling is left out, which can move the gradients at and beside Ir. In our tests it moved some heavy elements' by next to nothing, and Bi's in Bi₂Se₃ by over half."], "structure": {"cell": {"a": 4.751, "c": 23.294}, "sites": [["Sc", "6c", 0, 0, 0.1183], ["Sc", "6c", 0, 0, 0.3695], ["Ir", "3a", 0, 0, 0], ["Ag", "3b", 0, 0, 0.5], ["Ag", "6c", 0, 0, 0.2462]], "relaxed_in": "r²SCAN", "starting_structure": "a guess, made by putting other elements into another crystal's structure, and relaxing or resizing it with learned potentials"}, "values": {"sites": {"Ir": {"isomer_shift_mm_per_s": 2.03, "quadrupole_splitting_mm_per_s": 1.32, "Vzz_1e21_V_per_m2": 8.59, "asymmetry": 0, "Vzz_axis": "along c (towards a neighbouring Sc)"}}}, "ground_state": {"method": "r²SCAN", "program": "dft", "energy_above_hull_meV_per_atom": 6, "magnetic_order": "none"}, "notes_on_the_results": {"notes": ["The parameters are for atoms at rest. Velocities are for the γ ray of 73 keV. The splitting has the sign of eQVzz, for the ground level's tabulated quadrupole moment Q of +751 mb (Stone, IAEA, INDC(NDS)-0833, 2021).", "By Löwdin's projections in the DFT code, Ir's d orbitals hold 8.17 electrons, and dxy + dx²−y² − (dxz + dyz)/2 − dz² is +0.04, with z along the axis of Vzz. These counts move charge from anions to cations, so they compare only between sites with like neighbours, and to about 0.03 electron. A positive imbalance makes Vzz more positive, but uneven p orbitals, which aren't counted, often outweigh it.", "The isomer shift is against Ir metal, from the density at the nucleus by a straight line that is fitted to the measured shifts of 7 sites. So few sites make the known error itself unsure, and five of them are complex ions, which we calculated in salts of our own choice."]}, "run_times": {"this_property": ["r²SCAN single point with electric field gradients (8 atoms, 2,916 k-points): 2.5 min on 4 vCPUs (Intel Xeon).", "r²SCAN single point with electric field gradients on a coarser k-mesh as a check (8 atoms, 1,323 k-points): 27 s on 4 vCPUs (Intel Xeon).", "r²SCAN single point (8 atoms, 784 k-points): 20 s on 4 vCPUs (AMD EPYC).", "Together these used 13 vCPU-minutes."]}}